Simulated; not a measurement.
{"formula": "Ta2WB2", "space_group": "P4/mbm", "property": "electric field gradients and quadrupole couplings", "method": {"name": "r²SCAN", "program": "dft", "known_error": "In our tests on 74 crystals, 83 quadrupole couplings of various elements lay typically 10% from the measured ones, and within 25% four times in five, though small ones can be far off."}, "notes": ["The gradients are for atoms at rest. Vzz is the tensor's principal value of largest size. A coupling is the size of eQVzz/h, for the isotope's tabulated quadrupole moment Q (Stone, IAEA, INDC(NDS)-0833, 2021).", "Spin–orbit coupling is left out, which can move the gradients at and beside Ta and W. In our tests it moved some heavy elements' by next to nothing, and Bi's in Bi₂Se₃ by over half.", "We haven't compared a gradient at W with measurement, so the known error doesn't cover it."], "caution": "Some of these results are doubtful; see the notes after them.", "values": {"sites": {"Ta": {"Vzz_1e21_V_per_m2": -11.7, "asymmetry": 0.27, "isotope": "181Ta", "quadrupole_coupling_size_MHz": 895, "highest_NQR_line_MHz": 190}, "W": {"Vzz_1e21_V_per_m2": 2.09, "asymmetry": 0.0}, "B": {"Vzz_1e21_V_per_m2": 0.25, "asymmetry": 0.38, "Vzz_axis": "at right angles to c (towards a neighbouring B)", "isotope": "11B", "quadrupole_coupling_size_MHz": 0.243, "highest_NQR_line_MHz": 0.124}}}, "structure": {"cell": {"a": 6.094, "c": 3.275}, "sites": [["Ta", "4g", 0.1772, 0.6772, 0], ["W", "2b", 0, 0, 0.5], ["B", "4h", 0.3891, 0.8891, 0.5]], "relaxed_in": "r²SCAN", "starting_structure": "a calculated one from the Alexandria database"}, "ground_state": {"method": "r²SCAN", "program": "dft", "energy_above_hull_meV_per_atom": 0, "magnetic_order": "none"}, "notes_on_the_results": {"notes": ["By Löwdin's projections, B's p orbital along the axis of Vzz holds 0.87 electrons, and the two across it 0.95 each on average. These counts move charge from anions to cations, so they compare only between sites with like neighbours, and to about 0.03 electron. In our tests an imbalance of under 0.2 electron followed the gradient poorly.", "At Ta and W, a coarser mesh of k-points may change the gradient by up to a quarter, or by 0.04 × 10²¹ V/m² where it is small."]}, "run_times": {"this_property": ["r²SCAN single point with electric field gradients (10 atoms, 3,200 k-points): 13 s on 16 vCPUs (AMD EPYC).", "r²SCAN single point with electric field gradients (10 atoms, 1,536 k-points): 19 s on 4 vCPUs (AMD EPYC).", "r²SCAN single point (10 atoms, 704 k-points): 21 s on 4 vCPUs (AMD EPYC).", "Together these used 6.1 vCPU-minutes."]}}